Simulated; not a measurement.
{"formula": "Sr5Au6", "space_group": "Cmmm", "property": "optical response and colour of a metal", "method": {"name": "r²SCAN", "program": "dft", "known_error": "In our tests on 21 metals, its reflectance near 633 nm missed the measured one by 4 percentage points in the median, but by 19 to 28 in copper, TiN and AuAl₂, and in an earlier test by 38 in VN."}, "notes": ["The spectrum is that of independent particles, without local fields or spin–orbit coupling. The free electrons' damping isn't calculated, but taken as 0.1 eV. The transitions between bands are smeared by 0.1 eV, and their lifetimes, which would smooth peaks and dips, are left out.", "A reflectance is a flat surface's at normal incidence, and the colour is that of its mirror reflection in daylight. They and ε are means over polarisations. The film is free-standing and has that mean ε, and the sunlight is AM1.5G. The sphere is far smaller than the wavelength, and a value for a range is a mean over photon energy.", "r²SCAN puts the filled d bands of Au too high, so any transitions from them begin too low, in a true metal by some tenths of an eV.", "The lowest plasmon is taken as the first energy at which ε₁ rises through zero with an ε₂ under 2, or under 5 if that zero is sharp. The strongest peak of energy loss can lie far higher."], "structure": {"cell": {"a": 4.617, "b": 32.05, "c": 4.256}, "sites": [["Sr", "2a", 0, 0, 0], ["Sr", "4i", 0, 0.3839, 0], ["Sr", "4j", 0, 0.1982, 0.5], ["Au", "4i", 0, 0.2782, 0], ["Au", "4j", 0, 0.0958, 0.5], ["Au", "4j", 0, 0.4574, 0.5]], "relaxed_in": "r²SCAN", "starting_structure": "a guess, made by putting other elements into another crystal's structure, and relaxing or resizing it with learned potentials"}, "values": {"unscreened_plasma_energy_of_free_electrons_eV": 3.64, "least_unscreened_plasma_energy_over_polarisations_eV": 2.85, "polarisation_of_plasmon_and_onset": "along a", "lowest_plasmon_eV": 7.47, "interband_onset_eV": null, "reflectance_percent": {"450 nm": 43, "550 nm": 41, "633 nm": 46, "650 nm": 48}, "permittivity_at_633_nm": {"ε1": -2.9, "ε2": 9.6}, "interband_ε2": {"0.5 eV": 40, "0.75 eV": 26, "1 eV": 22, "1.25 eV": 16, "1.5 eV": 12, "2 eV": 9.1, "3 eV": 6.4, "5 eV": 4.5}, "plasmonic_quality_−ε1/ε2_at_633_nm": 0.31, "colour_CIELAB": {"L*": 71, "a*": 2, "b*": 0, "C*": 2}, "sunlight_absorbed_by_an_opaque_piece_percent": 46, "daylight_through_a_10_nm_film_percent": 44, "width_of_hyperbolic_range_eV": 0.0, "absorption_of_a_small_sphere_in_water_um2_per_um3": {"400 to 700 nm": 30, "700 to 1350 nm": 10}, "mean_interband_ε2_from_800_to_2500_nm": 22}, "ground_state": {"method": "r²SCAN", "program": "dft", "energy_above_hull_meV_per_atom": 2, "magnetic_order": "none"}, "notes_on_the_results": {"notes": ["The free electrons' plasma energy is 3.64 eV (4.5 along a, 2.9 along b and 3.4 along c). The plasmon is given for light polarised along a, where the crystal conducts best. That polarisation's ε₁ first rises through zero at 2.65 eV, but with an ε₂ of 6.3 that is too damped to count as a plasmon. The lowest zero that is sharp, or has little loss, is the plasmon at 7.47 eV. By axis, the lowest plasmons are: 7.47 eV (a zero at 2.65 eV is too damped) along a, 7.82 eV (a zero at 3.97 eV is too damped) along b and none under 8 eV (a zero at 2.03 eV is too damped) along c.", "For light polarised along a, the ε₂ of the transitions between bands is already over 1 at 0.3 eV, the lowest energy that is looked at, so no onset is given. A clear window, in which it stays under 1 just above the plasmon, is looked for only where the plasmon lies under 5 eV.", "At 633 nm, by axis, ε is −2.5 + 11i along a, −5.7 + 14i along b and −0.67 + 4.6i along c. Depending on the polarisation, it reflects 49% along a, 57% along b and 33% along c, a contrast of 24 points.", "The absorption of a small sphere of it in water has no strong, clear peak between 0.5 and 5 eV, but rises to 74 μm² per μm³ by 5 eV. The sphere's plasmon needs ε₁ near −3.5 and a small ε₂.", "From 3.20 eV to 6.13 eV, ε₁ is negative for one polarisation and positive for another, and that is the widest of several such stretches. But to count as hyperbolic it has to be larger in size than ε₂ in both, and no such range is 0.05 eV wide. Within that stretch it comes nearest at 4.44 eV, where ε is −2.0 + 4.3i along a, −0.27 + 3.9i along b and 3.3 + 4.6i along c."]}, "run_times": {"this_property": ["r²SCAN single point with independent-particle optics (11 atoms, 192 k-points, 96-point k-mesh for the optics, 194 bands, k·p interpolation between the k-points): 3.0 min on 4 vCPUs (AMD EPYC)."]}}